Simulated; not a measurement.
{"formula": "Cs4La3YO8", "space_group": "R-3m", "property": "electric field gradients and quadrupole couplings", "method": {"name": "r²SCAN", "program": "dft", "known_error": "In our tests on 74 crystals, 83 quadrupole couplings of various elements lay typically 10% from the measured ones, and within 25% four times in five, though small ones can be far off."}, "notes": ["The gradients are for atoms at rest. Vzz is the tensor's principal value of largest size. A coupling is the size of eQVzz/h, for the isotope's tabulated quadrupole moment Q (Stone, IAEA, INDC(NDS)-0833, 2021). A site's number counts its element's sites in the structure's order.", "The remaining notes are on the crystal's structure and ground state.", "The gap in r²SCAN is typically 20 to 30% too narrow, by our tests."], "caution": "Some of these results are doubtful; see the notes after them.", "values": {"sites": {"Cs1": {"Vzz_1e21_V_per_m2": -16.5, "asymmetry": 0.0, "isotope": "133Cs", "quadrupole_coupling_size_MHz": 1.36, "highest_NQR_line_MHz": 0.292}, "Cs2": {"Vzz_1e21_V_per_m2": -22.7, "asymmetry": 0.14, "isotope": "133Cs", "quadrupole_coupling_size_MHz": 1.88, "highest_NQR_line_MHz": 0.403}, "La": {"Vzz_1e21_V_per_m2": 22.5, "asymmetry": 0.19, "Vzz_axis": "at 69° to its shortest bond (to O)", "isotope": "139La", "quadrupole_coupling_size_MHz": 112, "highest_NQR_line_MHz": 23.9}, "Y": {"Vzz_1e21_V_per_m2": 8.19, "asymmetry": 0.0}, "O1": {"Vzz_1e21_V_per_m2": 1.44, "asymmetry": 0.0, "isotope": "17O", "quadrupole_coupling_size_MHz": 0.894, "highest_NQR_line_MHz": 0.268}, "O2": {"Vzz_1e21_V_per_m2": 1.15, "asymmetry": 0.92, "isotope": "17O", "quadrupole_coupling_size_MHz": 0.71, "highest_NQR_line_MHz": 0.19}}}, "structure": {"cell": {"a": 7.419, "c": 20.657}, "sites": [["Cs", "3a", 0, 0, 0], ["Cs", "9e", 0.5, 0, 0], ["La", "9d", 0.5, 0, 0.5], ["Y", "3b", 0, 0, 0.5], ["O", "6c", 0, 0, 0.2235], ["O", "18h", 0.16, 0.84, 0.5562]], "relaxed_in": "r²SCAN", "starting_structure": "a calculated one from the Alexandria database"}, "ground_state": {"method": "r²SCAN", "program": "dft", "energy_above_hull_meV_per_atom": 14, "magnetic_order": "none"}, "notes_on_the_results": {"notes": ["Where the asymmetry is near 1, Vzz's sign and axis say little."]}, "run_times": {"this_property": ["r²SCAN single point with electric field gradients (16 atoms, 5×5×5 k-mesh): 17 s on 4 vCPUs (Intel Xeon)."]}}